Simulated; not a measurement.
{"formula": "BaNb2O6", "space_group": "Pbam", "property": "core-level binding energy in X-ray photoemission", "of": {"line": "Ba 3d5/2"}, "method": {"name": "HSE06 without the valence electrons' spin–orbit coupling, with a core electron taken out of one atom in a supercell of 72 atoms, and the valence electrons relaxed (ΔSCF)", "program": "dft", "known_error": "In our tests without moments, this calculation in HSE06 put 15 measured lines of elements past Ti too low by 0.4 to 2.8 eV, and in our runs it put the 3d lines of Ba and Cs about 5 eV below estimates that add r²SCAN's shift to the metal's measured line, so only differences between one element's crystals should be set against measurements."}, "notes": ["The hole leaves the supercell charged. The DFT code adds 0.42 eV for its periodic images, with the electrons' permittivity of 4.3 to 5.6 that it gives in r²SCAN.", "Counted from the valence band's top, an energy tells as much of that top as of the atom's charge, and a spectrum that is counted from the Fermi level would lie higher.", "The energies are the calculation's own, with no measured line to set their scale. In the supercell, the DFT code's search for a lower state of the electrons was off. Satellites, vibrations and surfaces are left out.", "The remaining notes are on the crystal's structure and ground state.", "A measured crystal that otherwise matches it is reported with a distortion to a lower symmetry, which the calculated one lacks.", "In a wide-gap oxide of Ti, V, Nb, Ta, Mo or W, the gap in r²SCAN is typically 0 to 15% below the measured edge of absorption, by our tests."], "values": {"binding_energy_from_the_valence_band_top_eV": 773.14, "counted_from": "the valence band's top"}, "structure": {"cell": {"a": 6.13, "b": 10.47, "c": 3.897}, "sites": [["Ba", "2a", 0, 0, 0], ["Nb", "4h", 0.0447, 0.3483, 0.5], ["O", "4g", 0.0925, 0.3483, 0], ["O", "4h", 0.1136, 0.8048, 0.5], ["O", "4h", 0.1955, 0.5397, 0.5]], "relaxed_in": "r²SCAN", "starting_structure": "a measured one from the Crystallography Open Database"}, "ground_state": {"method": "r²SCAN", "program": "dft", "energy_above_hull_meV_per_atom": 0, "magnetic_order": "none"}, "notes_on_the_results": {"notes": ["The same calculation in plain r²SCAN gives 776.77 eV. Part of that difference is the core's own, and alike in all of the element's crystals.", "The remaining notes are on the crystal's structure and ground state.", "The crystal's relaxation began in space group P2_1/c with 18 atoms in the primitive cell, and ended within 0.03 Å of the higher symmetry of space group Pbam."]}, "run_times": {"this_property": ["HSE06 single point (18 atoms, 16 k-points): 9 s on 16 vCPUs (AMD EPYC).", "r²SCAN DFPT permittivity and Born charges with their ground state (18 atoms, 36 k-points, 36-point k-mesh for the density and further k-points of its own for the field's response): 19 s on 16 vCPUs (AMD EPYC).", "pydefect, image-charge correction: 2 s on 4 vCPUs (Intel Xeon).", "HSE06 ΔSCF core-level binding energy from a ground state and a spin-polarised core-hole run (72 atoms, 4 k-points): 13 min on 32 vCPUs (AMD EPYC).", "r²SCAN single point (18 atoms, 16 k-points): 8 s on 4 vCPUs (AMD EPYC).", "r²SCAN ΔSCF core-level binding energy from a ground state and a spin-polarised core-hole run (72 atoms, 4 k-points): 63 s on 16 vCPUs (AMD EPYC).", "Together these used 7.4 vCPU-hours."]}}